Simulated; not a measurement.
{"formula": "AgScI4", "space_group": "P2/m", "property": "band gap", "method": {"name": "HSE06, without phonons or spin–orbit coupling, but for the values that name the coupling", "program": "dft", "known_error": "In our tests on 80 compounds of Cu or Ag, HSE06 missed the measured gap by 0.35 eV on average, and was usually too narrow."}, "notes": ["The change that spin–orbit coupling makes to the gap is from HSE06 made self-consistent with it.", "Coordinates of k are in the reciprocal axes of the conventional cell."], "values": {"band_gap_eV": 1.86, "gap_type": "indirect, but nearly direct", "valence_top_at": "zone-boundary point k = (0, 0, 0.5)", "conduction_bottom_at": "Γ", "least_direct_gap_eV": 1.87, "least_direct_gap_at": "zone-boundary point k = (0, 0, 0.5)", "band_gap_with_spin_orbit_eV": 1.78, "gap_type_with_spin_orbit": "direct, or nearly so", "least_direct_gap_with_spin_orbit_eV": 1.78}, "structure": {"cell": {"a": 6.804, "b": 4.17, "c": 7.388, "beta": 90.92}, "sites": [["Ag", "1a", 0, 0, 0], ["Sc", "1f", 0, 0.5, 0.5], ["I", "2m", 0.253, 0, 0.6533], ["I", "2n", 0.242, 0.5, 0.1849]], "relaxed_in": "r²SCAN+rVV10", "starting_structure": "a calculated one from the Alexandria database"}, "ground_state": {"method": "r²SCAN+rVV10", "program": "dft", "energy_above_hull_meV_per_atom": 30, "band_gap_eV": 1.11, "band_gap_with_spin_orbit_eV": 1.05, "magnetic_order": "none"}, "run_times": {"this_property": ["HSE06 single point with band energies, 2 runs (6 atoms): 9 s (18 k-points, bands at 1 k-point) and 31 s (80 k-points, bands at 5 k-points) on 16 vCPUs (Intel Xeon).", "HSE06+SOC single point with band energies (6 atoms, 18 k-points, bands at 1 k-point): 31 s on 16 vCPUs (AMD EPYC).", "Together these used 19 vCPU-minutes."]}}